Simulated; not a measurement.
{"formula": "Mg2TiIr5B2", "space_group": "P4/mbm", "property": "surface energy and work function", "of": {"face": "(2 1 0)", "terminations": ["Mg, with Mg at 0.62 Å and TiIr3 at 0.75 Å beneath it as cut", "Ir2B2, with Ir at 0.25 Å beneath it as cut"]}, "method": {"name": "r²SCAN on a slab", "program": "dft", "known_error": "In our r²SCAN tests, work functions were 0.2 eV too low on average and up to 0.7 (37 faces of 16 crystals), and five elements' mean surface energies within 21% of measurement; compounds' are untested."}, "notes": ["The surface stress is rough: in our test on one face of a metal, it went from 0.8 to 1.9 N/m with the mesh and the thickness.", "The cut breaks 22.5 Mg–Ir (2.79 to 2.95 Å), 12.8 Ir–Ir (2.77 to 3.05 Å), 9.6 Mg–B (2.66 to 2.89 Å), 9.6 Ti–Ir (2.61 Å) and 6.4 Ir–B (2.17 to 2.22 Å) bonds per nm², for the two new faces together.", "The slab's two sides differ, so its energy and stress are their means, and any pair of numbers is in the order of the terminations.", "The slab is bare and stoichiometric. A learned potential (PET-OMat) chose its cut and starting positions, from which r²SCAN relaxed it, with its middle held. A reconstruction may have been missed, and no other thickness was tried.", "The values leave out spin–orbit coupling."], "caution": "Some of these results are doubtful; see the notes after them.", "structure": {"cell": {"a": 9.458, "c": 2.947}, "sites": [["Mg", "4g", 0.1771, 0.6771, 0], ["Ti", "2a", 0, 0, 0], ["Ir", "2c", 0, 0.5, 0.5], ["Ir", "8j", 0.071, 0.2164, 0.5], ["B", "4g", 0.3763, 0.8763, 0]], "relaxed_in": "r²SCAN", "starting_structure": "a calculated one from the Materials Project", "slab": {"atoms": 60, "thickness_A": 12.7, "surface_cell": {"a": 2.95, "b": 21.15, "gamma": 90.0}}}, "values": {"mean_surface_energy_J_per_m2": 2.35, "work_function_eV": [4.1, 5.02], "mean_tensile_surface_stress_averaged_over_directions_N_per_m": 2.5, "outer_atoms_move_out_from_slab_middle_A": [{"Mg": -0.23}, {"B": {"least": -0.42, "greatest": -0.27}, "Ir": -0.24}]}, "ground_state": {"method": "r²SCAN", "program": "dft", "energy_above_hull_meV_per_atom": 8, "magnetic_order": "none"}, "notes_on_the_results": {"notes": ["The final run, on a finer mesh than the relaxation's, leaves forces of up to 0.19 eV/Å, so the moves are rough.", "Another cut of this face gives 2.42 J/m², as the mean of its two sides."]}, "run_times": {"this_property": ["The learned potential PET-OMat, first guess at the structure, which DFT may not use (20 atoms): 10 s on 4 vCPUs (AMD EPYC).", "The learned potential PET-OMat, screening and relaxations of candidate slabs, 3 runs (at most 112 atoms): from 45 s (1 face) to 1.9 min (9 faces) on 16 vCPUs, summing to 4.1 min.", "r²SCAN relaxation in a fixed cell, 5 runs (cell with vacuum): from 43 s (40 atoms, 39 k-points, 6 steps) to 3.6 min (60 atoms, 26 k-points, 8 steps) on 16 vCPUs (AMD EPYC), summing to 9.9 min.", "r²SCAN single point, 9 runs: from 27 s (20 atoms, 950 k-points) to 5.1 min (80 atoms, 50 k-points, cell with vacuum) on 16 vCPUs, summing to 15 min.", "Together these used 7.7 vCPU-hours.", "These runs were for 5 cuts of its faces together."]}}